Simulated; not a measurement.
{"formula": "WBr3Cl", "space_group": "P-1", "property": "electric field gradients and quadrupole couplings", "method": {"name": "r²SCAN+U+rVV10 (U = 3 eV on W)", "program": "dft", "known_error": "In our tests on 74 crystals, none a known magnet or with a U, 83 quadrupole couplings lay typically 10% from the measured ones, but small ones can be far off, and in four salts with nearly degenerate d orbitals Fe's Mössbauer splittings were mostly 1.6 to 3 times too large."}, "notes": ["The gradients are for atoms at rest. Vzz is the tensor's principal value of largest size. A coupling is the size of eQVzz/h, for the isotope's tabulated quadrupole moment Q (Stone, IAEA, INDC(NDS)-0833, 2021). A site's number counts its element's sites in the structure's order.", "Spin–orbit coupling is left out, which can move the gradients at and beside W. In our tests it moved some heavy elements' by next to nothing, and Bi's in Bi₂Se₃ by over half.", "We haven't compared a gradient at W with measurement, so the known error doesn't cover it.", "The gradients are those of the magnetic state, whose order, uneven filling of the orbitals or slight distortion can give a site a gradient or an asymmetry that the structure's symmetry forbids. Where it makes a site's atoms differ, the largest is given. An NQR line leaves out the hyperfine field of that order, which would split it.", "The remaining notes are on the crystal's structure and ground state.", "The magnetic orders were compared without spin–orbit coupling, which is strong on W, and can change which is lowest.", "r²SCAN+U+rVV10 can choose the wrong magnetic order, or give one to a crystal that really has none.", "With a U, an order of the d orbitals can distort a crystal far more than it really does."], "caution": "Some of these results are doubtful; see the notes after them.", "structure": {"cell": {"a": 7, "b": 7.121, "c": 7.302, "alpha": 103.99, "beta": 106.43, "gamma": 116.48}, "sites": [["W", "2i", 0.2493, 0.249, 0.0001], ["Br", "2i", 0.0347, 0.775, 0.3112], ["Br", "2i", 0.4619, 0.7233, 0.6895], ["Br", "2i", 0.4668, 0.7008, 0.1728], ["Cl", "2i", 0.0275, 0.8171, 0.8437]], "relaxed_in": "r²SCAN+U+rVV10 (U = 3 eV on W)", "starting_structure": "a calculated one, made by putting other elements into a structure from the Materials Project or the Crystallography Open Database and relaxing it with the learned potential PET-OMat"}, "values": {"sites": {"W": {"Vzz_1e21_V_per_m2": 26.7, "asymmetry": 0.53}, "Br1": {"Vzz_1e21_V_per_m2": 23.2, "asymmetry": 0.96, "isotope": "79Br", "quadrupole_coupling_size_MHz": 173, "highest_NQR_line_MHz": 98.9}, "Br2": {"Vzz_1e21_V_per_m2": 23.1, "asymmetry": 0.94, "isotope": "79Br", "quadrupole_coupling_size_MHz": 173, "highest_NQR_line_MHz": 98.3}, "Br3": {"Vzz_1e21_V_per_m2": -32.3, "asymmetry": 0.28, "isotope": "79Br", "quadrupole_coupling_size_MHz": 241, "highest_NQR_line_MHz": 122}, "Cl": {"Vzz_1e21_V_per_m2": -14.0, "asymmetry": 0.56, "Vzz_axis": "at 90° to its shortest bond (to W)", "isotope": "35Cl", "quadrupole_coupling_size_MHz": 27.7, "highest_NQR_line_MHz": 14.5}}}, "ground_state": {"method": "r²SCAN+U+rVV10", "program": "dft", "energy_above_hull_meV_per_atom": 35, "magnetic_order": "antiferromagnetic"}, "notes_on_the_results": {"notes": ["By Löwdin's projections, Cl's p orbital along the axis of Vzz holds 1.90 electrons, and the two across it 1.71 each on average. These counts move charge from anions to cations, so they compare only between sites with like neighbours, and to about 0.03 electron. In our tests an imbalance of under 0.2 electron followed the gradient poorly.", "Where the asymmetry is near 1, Vzz's sign and axis say little.", "The remaining notes are on the crystal's structure and ground state.", "The crystal's relaxation began in space group C2/m with 10 atoms in the primitive cell, and didn't keep that symmetry.", "The electrons with a U may settle in several states, and this is the lowest that a search found in this cell.", "A U works against bonds between atoms of Mo or W, and favours moments in their place. In this crystal, atoms of Mo or W have moments, and their polyhedra share edges or faces. Not all such neighbours really bond. But if these do, their moments, their couplings and the gap may be false, and a form with shorter bonds may be more stable.", "The gap in r²SCAN+U+rVV10 may be too narrow, but a U on Mo or W can also open a gap in a crystal that is really a metal."]}, "run_times": {"this_property": ["r²SCAN+U+rVV10 single point with electric field gradients (20 atoms, 80 k-points, spin-polarised): 44 s on 16 vCPUs (Intel Xeon).", "r²SCAN+U+rVV10 single point (20 atoms, 80 k-points, spin-polarised): 88 s on 16 vCPUs (Intel Xeon).", "Together these used 35 vCPU-minutes."]}}